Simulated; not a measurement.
{"step": "CH3C* → CH3* + C*", "face": "ScSi(010)", "about": "Part of a network of reactions for the thermal atomic layer deposition of ScSi on itself. The slab was cut from the crystal at rev-vdW-DF2's lattice (a = 3.975, b = 9.870, c = 3.658 Å), and is 7.6 Å thick, with its lowest 50% of atoms held and Sc and Si outermost. In rev-vdW-DF2 it had the lowest surface energy of 26 endings of 9 low-index faces that aren't polar, each in its smallest cell, at chemical potentials midway between those of the film's equilibria with its two neighbouring solids. In rev-vdW-DF2's tests of this slab with Cl, CO and an adatom, a finer k-mesh than the energies' moved an energy of adsorption by up to 0.01 eV (0.6%), a wider cell (where the site was the same) by 0.007 eV (0.3%), and more held layers by 0.02 eV (1.1%), where the percentages are of those energies' mean size. Its low work function can bring the program's warning of density in the vacuum, but 7.5 Å more vacuum moved the energies of HN(CH₃)₂, CH₃ and Br by at most 0.001 eV (0.1% of their binding).", "method": "Plane-wave PAW DFT in our DFT code. rev-vdW-DF2 made the structures and vibrations, from starts that learned potentials proposed, and r²SCAN+rVV10, optB88-vdW and RPBE are single points on those structures. optB88-vdW is close kin to rev-vdW-DF2, so their agreement shows little, and RPBE has no dispersion, so it binds large fragments too weakly. A star marks what is adsorbed. Each fragment is alone in its cell on a clean face, where a film that grows is crowded and rough. Energies are electronic, with no zero-point energy unless they say so. The slab is Sc32Si32, with its lowest 32 atoms held, in a cell of 1.16 nm² by 25 Å, with a dipole correction. Its k-mesh is 2×2 shifted for structures and 3×3 for energies, which are extrapolated from a Gaussian smearing of 0.2 eV. Each energy had a search for lower electronic states. rev-vdW-DF2's also tested for a magnet, and the other methods have spin only where it found one. Wavenumbers are with the slab held still, so by the reduced mass the stretch of a bond to one of its atoms is too low, by up to about half where that atom is much the lighter. Reactants and products are each at their lowest found, and apart, from runs that aren't among those timed here. Atoms count as bonded within 1.22 times the sum of their covalent radii plus 0.1 Å, and hollows of different stacking aren't told apart.", "search": "The learned potential PET-MAD began 18 scans and 40 guesses with the bonds half made, and refined the lowest, which it also tried at 24 other places. Another learned potential climbed from 32 copies of the lowest tops. DFT tried 1 of the lowest paths, and a lower one may exist. Moves between sites and conformers are taken to be faster than the step. One calculator jumped between all these structures, which is the likely cause of any warning on its trajectory's energy.", "known_errors": ["Against 15 barriers of small molecules on Ru, Rh, Ir and NiAl, derived from measurements (three are those of functionals that match molecular beams, one of them RPBE), the mean absolute error was 0.41 eV (46% of the mean size) in rev-vdW-DF2, 0.50 (55%) in r²SCAN+rVV10, 0.35 (39%) in optB88-vdW and 0.16 (18%) in RPBE. On average rev-vdW-DF2 put the 7 from the gas 0.56 eV (77%) too low, the 5 splittings on the surface 0.29 eV (31%) too low and the 3 recombinations 0.28 eV (22%) too high. In rev-vdW-DF2, 29 differences between them of over 0.2 eV (0.87 on average) were 58% off, and 86% had the right sign. So rev-vdW-DF2 missed our pass mark (0.2 eV and 25%, with differences under 50% off and 85% right in sign). RPBE met it. Trends between faces are barely tested. No measured case had a halogen, a precursor or a large ligand, or was on Mo or a silicide.", "A random 162 steps were searched again on PET-MAD alone, about three times as hard and from another seed. In rev-vdW-DF2 its top was over 0.1 eV lower (about 14% of a typical barrier) in 24, and that much higher in 11. Only 10 of the lower ones were converged saddles that lead to the products, and those were at most 0.5 eV lower.", "As a test of the program alone, VASP made r²SCAN+rVV10 single points on the same structures for 1099 steps of smaller fragments without spin. Its barriers differed from our DFT code's by a mean 0.004 eV (0.6% of their mean size), and by at most 0.03."], "outcome": "The top is a saddle that was converged on DFT's forces, with a negative curvature along its mode. DFT relaxations from its two sides gave the structures before and after it. Those could stop at 0.05 eV/Å, so either may be a shelf and no true minimum.", "top_above_the_reactants_eV": {"rev-vdW-DF2": 1.5, "r²SCAN+rVV10": 1.52, "optB88-vdW": 1.43, "RPBE": 1.46, "range": "0.09 eV, 6% of their mean size (0.09 eV without RPBE)"}, "reaction_energy_eV": {"rev-vdW-DF2": 0.41, "r²SCAN+rVV10": 0.38, "optB88-vdW": 0.36, "RPBE": 0.45, "range": "0.09 eV, 23% of their mean size (0.05 eV without RPBE)", "signs": "agree"}, "rates": {"about": "By transition-state theory, at kT/h over the highest in free energy of the top and the two sides, with no tunnelling, diffusion or count of equivalent paths. Where two fragments meet, a constant is per site, and is to be multiplied by both coverages. The adsorbate's atoms vibrate harmonically on a rigid slab, with imaginary modes and those under 50 cm⁻¹ raised to that, which understates the entropy of what is loosely bound.", "°C": [200, 300, 400], "forward": {"rev-vdW-DF2_zero_point_change_to_the_top_eV": -0.11, "rev-vdW-DF2_prefactor_over_the_top_at_300_°C_per_s": "1.7e+13", "log10_rate_constant_per_s": {"rev-vdW-DF2": [-1.6, 1.0, 2.9], "r²SCAN+rVV10": [-1.9, 0.8, 2.8], "optB88-vdW": [-1.0, 1.6, 3.4], "RPBE": [-1.2, 1.4, 3.2], "range": [0.9, 0.8, 0.6], "range_without_RPBE": [0.9, 0.8, 0.6]}}, "backward": {"rev-vdW-DF2_zero_point_change_to_the_top_eV": -0.01, "rev-vdW-DF2_prefactor_over_the_top_at_300_°C_per_s": "2.5e+12", "log10_rate_constant_per_s": {"rev-vdW-DF2": [1.0, 3.0, 4.4], "r²SCAN+rVV10": [0.4, 2.5, 4.0], "optB88-vdW": [1.1, 3.1, 4.5], "RPBE": [1.7, 3.6, 4.9], "range": [1.3, 1.1, 0.9], "range_without_RPBE": [0.7, 0.6, 0.5]}}}, "in_rev-vdW-DF2": {"apart": {"CH3C*": "C to 2 Sc and 2 Si; C to 1 Sc; H to 1 Sc", "CH3*": "C to 2 Sc", "C*": "C to 3 Sc and 2 Si"}, "along_the_path": {"before": {"eV_against_the_top_on_the_structures_mesh": -1.26, "parting_C1–C2_Å": 1.52, "bonded": "C to 2 Sc and 1 Si"}, "top": {"eV_against_the_top_on_the_structures_mesh": 0.0, "parting_C1–C2_Å": 2.22, "bonded": "C to 2 Sc and 1 Si; C to 2 Sc; H to 1 Sc (×2)"}, "after": {"eV_against_the_top_on_the_structures_mesh": -0.69, "parting_C1–C2_Å": 3.29, "bonded": "C to 2 Sc and 1 Si; C to 2 Sc"}}, "at_the_top": {"bonds_to_the_slab_Å": {"C1–Si(s)": [1.82], "C1–Sc(s)": [2.32, 2.32], "C2–Sc(s)": [2.55, 2.55], "H4–Sc(s)": [2.28], "H5–Sc(s)": [2.28]}, "own_bonds_Å": {"C2–H3": 1.09, "C2–H4": 1.12, "C2–H5": 1.12}, "bader_charge_e": -2.2, "bader_charges_e": {"C1": -1.75, "C2": -0.34, "H3": 0.04, "H4": -0.07, "H5": -0.07}, "work_function_eV": {"clean": 2.93, "with_it": 3.15}, "d_band_centre_of_the_bonded_atoms_when_clean_eV": 1.38, "largest_move_of_a_slab_atom_Å": 0.5, "wavenumbers_cm-1": "432i 160 206 240 307 343 589 659 717 1214 1299 1412 2682 2748 3061", "structure_Å": "C1 0.00 0.00 0.86; C2 -1.38 1.27 2.05; H3 -0.83 0.77 2.86; H4 -2.47 1.07 2.25; H5 -1.28 2.37 2.24; Si(s) -0.29 0.27 -0.92; Sc(s) 2.19 0.27 0.13; Sc(s) -0.09 -2.20 0.13; Sc(s) -2.72 0.26 0.13; Sc(s) -0.49 2.69 0.13"}}, "run_times": ["a search for a fragment's poses with the learned potential PET-MAD (69 atoms): 165 s on 16 vCPUs (AMD EPYC).", "a search for a step's saddles with the learned potential PET-MAD (69 atoms): 850 s on 16 vCPUs (AMD EPYC).", "rev-vdW-DF2 search for a saddle and its ends in our DFT code, with the learned potential PET-MAD choosing the steps (69 atoms): 675 s on 16 vCPUs (Intel Xeon).", "rev-vdW-DF2 relaxation of a slab in our DFT code (64 atoms): 66 s on 16 vCPUs (Intel Xeon).", "rev-vdW-DF2 single point on a slab in our DFT code, with a search for lower electronic states, 3 runs (64 to 69 atoms): 26 to 371 s each on 16 vCPUs (AMD EPYC, Intel Xeon).", "r²SCAN+rVV10 single point on a slab in our DFT code, with a search for lower electronic states, 2 runs (64 to 69 atoms): 99 to 118 s each on 16 vCPUs (AMD EPYC).", "optB88-vdW single point on a slab in our DFT code, with a search for lower electronic states, 2 runs (64 to 69 atoms): 34 to 71 s each on 16 vCPUs (AMD EPYC, Intel Xeon).", "RPBE single point on a slab in our DFT code, with a search for lower electronic states, 2 runs (64 to 69 atoms): 31 to 48 s each on 16 vCPUs (AMD EPYC, Intel Xeon).", "searches for saddles and their ends with a learned potential, and not DFT (69 atoms): 26 s on one shared H100.", "rev-vdW-DF2 force constants of an adsorbate by finite differences in our DFT code (69 atoms): 417 s on 16 vCPUs (AMD EPYC)."]}